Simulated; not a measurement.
{"formula": "Sc6PdSn2", "space_group": "P-62m", "property": "magnetic moments under pressure", "method": {"name": "r²SCAN, from cells of slightly less and more volume with the shape and atoms relaxed, at 0 K", "program": "dft", "known_error": "In our tests of r²SCAN on three strongly magnetic metals, the net moment's fall with pressure was within 12% of the measured one in two of them, but three times too small in YFe₂, and in 29 crystals whose d ln m/d ln V was 1 or more, another meta-GGA found no magnetic order in half, and typically differed by a factor of two in the rest."}, "notes": ["The values leave out spin–orbit coupling.", "The remaining notes are on the crystal's structure and ground state.", "r²SCAN can give a metal moments that are too large, or that the real one lacks, and can choose the wrong order."], "values": {"log_moment_slope_with_log_volume": 0.18, "hydrostatic_bulk_modulus_GPa": 75.4}, "structure": {"cell": {"a": 8.015, "c": 3.667}, "sites": [["Sc", "3f", 0.3974, 0, 0], ["Sc", "3g", 0.7518, 0, 0.5], ["Pd", "1a", 0, 0, 0], ["Sn", "2d", "1/3", "2/3", 0.5]], "relaxed_in": "r²SCAN", "starting_structure": "a calculated one from the Alexandria database"}, "ground_state": {"method": "r²SCAN", "program": "dft", "energy_above_hull_meV_per_atom": 31, "magnetic_order": "ferromagnetic"}, "notes_on_the_results": {"notes": ["With 2% less and more volume (steps of 0.02 in ln V), and the shape and atoms relaxed, in the same magnetic order, the pressure changes by +1.57 and −1.45 GPa, which is a bulk modulus of 75.4 GPa. Each 1% of volume changes a by 0.21% and c by 0.58%.", "The integral of the spin density's size, which is 0.50 μB per atom, changes by −0.57% when squeezed and by +0.17% when stretched, so d ln m/d ln V is 0.18. The net moment changes by −0.027 and +0.008 μB per formula unit."]}, "run_times": {"this_property": ["r²SCAN relaxation in a fixed cell, 7 runs (9 atoms, 504 k-points, spin-polarised): from 29 s (1 step) to 90 s (3 steps) on 16 vCPUs (Intel Xeon), summing to 5.6 min."]}}